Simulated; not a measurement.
{"formula": "TaC10N2H10Cl4", "space_group": "C2/m", "property": "Bader charges", "method": {"name": "r²SCAN+rVV10, with Bader's analysis of the density", "program": "our DFT code", "known_error": "In our tests on over 100 crystals, our DFT code's and VASP's mean charges of an element differed by 0.01 e in the median, and by about 0.3 e at most, in perchlorates, where our DFT code's match a calculation with all the electrons."}, "notes": ["Sites are numbered by element in the order of the structure's list, and are given only where an element's atoms differ by 0.05 e or more.", "A Bader charge is not an oxidation state: in a salt it's usually smaller, and in an alloy it also counts how the atoms share the space.", "Our own script averages the atoms' charges, and gives any maximum of the density on a bond between two like atoms of a non-metal or metalloid to those atoms.", "The values leave out spin–orbit coupling.", "The remaining notes are on the crystal's structure and ground state.", "Without a U, the gap in r²SCAN+rVV10 of a compound with moments on an open d shell can be several times too narrow.", "The magnetic orders were compared without spin–orbit coupling, which is strong on Ta, and can change which is lowest.", "r²SCAN+rVV10 can choose the wrong magnetic order, or give one to a crystal that really has none."], "values": {"mean_charges_e": {"N": -1.4, "H": 0.09, "Ta": 2.44, "C": 0.19, "Cl": -0.62}, "charges_of_unlike_sites_e": {"C1": 0.49, "C2": 0.01, "C3": 0.48, "C4": -0.02, "C5": 0.0}, "mean_basin_volumes_Å3": {"N": 12.4, "H": 6.0, "Ta": 11.6, "C": 10.5, "Cl": 30.7}}, "structure": {"cell": {"a": 14.244, "b": 7.068, "c": 7.182, "beta": 116.14}, "sites": [["N", "4i", 0.1471, 0, 0.2876], ["H", "4i", 0.0705, 0, 0.4749], ["H", "4i", 0.2308, 0, 0.8036], ["H", "4i", 0.2399, 0, 0.1318], ["H", "4i", 0.405, 0, 0.7954], ["H", "4i", 0.4071, 0, 0.4477], ["Ta", "2a", 0, 0, 0], ["C", "4i", 0.1464, 0, 0.4752], ["C", "4i", 0.2368, 0, 0.6587], ["C", "4i", 0.2412, 0, 0.2833], ["C", "4i", 0.333, 0, 0.6535], ["C", "4i", 0.3344, 0, 0.4614], ["Cl", "8j", 0.0702, 0.2336, 0.8596]], "relaxed_in": "r²SCAN+rVV10", "starting_structure": "a measured one from the Crystallography Open Database"}, "ground_state": {"method": "r²SCAN+rVV10", "program": "our DFT code", "energy_above_hull_meV_per_atom": 176, "magnetic_order": "antiferromagnetic"}, "run_times": {"this_property": ["Our DFT code, r²SCAN+rVV10 single point with Bader charges (54 atoms, 64 k-points, spin-polarised): 62 s on 16 vCPUs (AMD EPYC)."]}}